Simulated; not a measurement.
{"material": "amorphous ZrSiO₄", "defect": "O vacancy", "method": "These results are calculated by density functional theory, in the hybrid HSE06 unless a key names another functional. The film is modelled by 6 periodic cells, with no surface, which were chosen from 8 for a low energy, a wide gap and few dangling bonds. First the learned potential PET-MAD-S 1.6 quenched them from the melt at about 70 K/ps, with springs to keep hot anions from pairing. r²SCAN then aged each by keeping whichever of over 100 local disturbances lowered it, and r²SCAN+rVV10 relaxed it to zero stress. Plain r²SCAN then relaxed its atoms once more. Each site is a random O atom of a cell. The film only relaxes about the defect, and isn't melted or annealed with it. The search can move the defect by a bond or more, and to another place at each charge. Our plane-wave PAW DFT code relaxed each charge at fixed volume and spin, first in r²SCAN (500 eV) from distorted starts and from the neighbouring charges' structures, and then in HSE06 (450 eV) from the best of those, at Γ. Spin–orbit coupling and zero-point motion are left out. Charged cells have Kumagai and Oba's correction, and vertical levels that of Gake et al., both in our own code, with the film's dielectric constants from perturbation theory in r²SCAN, at Γ in one to three of its cells.", "known_error": "In our tests, mostly on vacancies, H and main-group guests in oxides and nitrides, a site's thermodynamic level in HSE06 moved by 0.05 eV in VASP at the same structures (root mean square), by 0.2 in a cell four times as large, and by 0.2 with 60% more starts, which moved a mean of six sites by 0.1. Most hardly moved, and a few by 1 eV or more. Those starts moved HSE06's vertical levels by 0.4 eV, and formation energies in both HSE06 and r²SCAN by 0.2, apart from two sites in Si₃N₄. Where we compared them, HSE06's gaps of such cells lay from about 1.5 eV under measured ones (SiO₂ and AlN) to about 1 over (Nb₂O₅), so whether a level near an edge is in a real film's gap isn't settled.", "check_against_measurements": "In HSE06, eleven vertical levels in amorphous oxides were 0.9 eV from measured absorption, photoemission and detrapping energies (root mean square), which misses our bar of 0.6, though an absorption also has the attraction that these leave out. The error in a change was 1.2 eV, against 2.1 for predicting none. HSE06's thermodynamic levels in two silicate glasses failed against redox potentials in melts: under 80% of pairs were in order, and changes were worse than predicting none. A melt compensates each charge and these cells don't, and the errors follow the defect's charge, by about 1 eV for each unit.", "definitions": "A level is the Fermi level at which two relaxed charges are equal in energy, whatever barrier lies between them. A vertical level keeps the atoms of its first charge, and has no attraction between electron and hole. Each method's edges are its own highest filled and lowest empty levels of the same cell with nothing added. They can be tail states, and they and the film's own traps can lie on the miscoordinated atoms that a fast quench leaves. U is the level at which a charge gains an electron less that at which it loses one. It is given only at sites where every carrier is on or beside the defect, so its mean needn't be the difference of the mean levels. A carrier counts as spread if under about half of it lies in a sphere of 15 atoms' volume. So small a cell can't hold a shallow, hydrogen-like state. A state with no unpaired electron is spin-restricted. Each method has its own state of each charge, which is the lowest that it found, except that one with a spread carrier has to be 0.7 eV lower to count, and one with a carrier trapped elsewhere 0.5 eV. Charges that weren't tried can be lower, as the film itself can trap further carriers. A bond is any contact within 0.45 Å of the covalent radii's sum that no third atom bridges at over 80°. Formation energies have the Fermi level at the method's own valence edge, and exchange atoms with O₂ molecules. They leave out what the glass itself gained, where undoing the defect shows a gain. That as first relaxed is of the vacancy where it was made, with no search. An atom's spin or share is that in its Voronoi cell.", "charges_tried": ["+2", "+1", "0", "−1", "−2"], "site": "3 of 6", "place_angstrom": [2.81, 1.86, 3.83], "bonds_of_the_O_that_was_there_in_r2scan": "Si at 1.62, Zr at 2.16, Zr at 2.43 Å", "the_host_cells_atoms_by_number_of_bonds_in_r2scan": {"O": {"2": 35, "3": 36, "4": 1}, "Si": {"4": 18}, "Zr": {"5": 2, "6": 12, "7": 4}}, "structure_before_relaxing_made_from_the_r2scan_host": {"lattice_angstrom": [[10.848, -0.002, -0.094], [0.002, 11.508, -0.171], [-0.094, -0.176, 11.243]], "positions_angstrom": {"O1": [0.78, 3.13, 5.16], "O2": [8.02, 4.83, 6.69], "O3": [3.99, 6.51, 6.01], "O4": [7.89, 0.67, 5.81], "O5": [2.69, 11.34, 8.39], "O6": [3.62, 6.67, 0.74], "O7": [9.21, 7.22, 9.17], "O8": [5.0, 9.96, 8.96], "O9": [8.06, 8.43, 2.76], "O10": [6.27, 6.5, 0.48], "O11": [8.39, 2.78, 8.98], "O12": [2.01, 3.77, 9.98], "O13": [9.93, 1.72, 6.6], "O14": [1.41, 6.09, 8.55], "O15": [4.26, 0.64, 5.85], "O16": [6.31, 8.15, 7.55], "O17": [3.59, 4.4, 3.79], "O18": [5.92, 10.49, 6.37], "O19": [2.33, 8.51, 7.72], "O20": [8.98, 3.4, 0.19], "O21": [10.34, 4.21, 2.33], "O22": [10.35, 4.62, 9.74], "O23": [9.97, 0.84, 4.06], "O24": [1.38, 7.99, 1.55], "O25": [10.65, 4.18, 7.25], "O26": [-0.04, 9.41, 8.21], "O27": [10.43, 7.43, 3.07], "O28": [1.72, 0.41, 10.93], "O29": [10.73, 1.99, 9.95], "O30": [5.35, 2.07, 4.16], "O31": [4.7, 7.31, 9.29], "O32": [9.02, 5.8, 1.0], "O33": [6.46, 0.85, 8.43], "O34": [1.26, 10.71, 3.89], "O35": [6.04, 3.16, 10.44], "O36": [8.55, 5.71, 4.28], "O37": [10.49, 9.04, 5.04], "O38": [7.59, 8.79, 5.36], "O39": [4.85, 2.76, 1.59], "O40": [5.09, 6.25, 2.82], "O41": [9.86, 6.91, 6.44], "O42": [4.05, 2.05, 8.38], "O43": [5.1, 8.67, 1.5], "O44": [7.59, 5.12, 9.41], "O45": [1.25, 6.22, -0.11], "O46": [9.02, -0.09, 9.77], "O47": [3.81, 4.74, 8.21], "O48": [2.45, 8.43, 10.49], "O49": [1.62, 5.68, 3.09], "O50": [8.16, 10.02, 7.68], "O51": [7.44, 3.96, 2.23], "O52": [3.29, 8.52, 3.32], "O53": [0.8, 0.64, 2.0], "O54": [7.84, 10.41, 0.95], "O55": [4.06, 1.56, -0.35], "O56": [8.59, 3.05, 4.76], "O57": [6.32, 4.44, 4.81], "O58": [9.15, 1.08, 1.29], "O59": [1.45, 2.14, 7.64], "O60": [3.57, 10.86, 1.86], "O61": [10.12, 10.1, 2.32], "O62": [6.59, 1.1, 0.5], "O63": [7.26, 12.07, 2.9], "O64": [7.05, 8.5, 10.0], "O65": [6.07, 3.52, 7.81], "O66": [5.33, 10.14, 3.67], "O67": [1.95, 2.95, 1.56], "O68": [1.73, 7.52, 5.07], "O69": [9.23, 8.39, 0.35], "O70": [3.9, 3.2, 6.08], "O71": [0.03, 9.95, 10.64], "Si72": [4.3, 9.6, 2.57], "Si73": [7.0, 9.33, 6.71], "Si74": [9.64, 3.15, 10.04], "Si75": [2.3, 7.48, 0.33], "Si76": [6.91, 3.65, 9.17], "Si77": [5.07, 7.05, 1.38], "Si78": [0.38, 2.84, 6.69], "Si79": [5.72, 8.52, 9.04], "Si80": [8.79, 9.31, 1.65], "Si81": [0.07, 11.42, 3.08], "Si82": [4.45, 3.42, 7.59], "Si83": [8.87, 4.24, 1.58], "Si84": [7.67, 0.48, 1.53], "Si85": [1.13, 5.06, 9.76], "Si86": [9.09, 1.59, 5.17], "Si87": [3.94, 2.0, 4.99], "Si88": [7.89, 4.5, 5.12], "Si89": [5.47, 2.21, 0.18], "Zr90": [10.52, 0.35, 11.28], "Zr91": [8.9, 7.65, 4.44], "Zr92": [1.15, 8.77, 3.56], "Zr93": [3.38, 6.45, 4.18], "Zr94": [7.85, 6.7, 10.78], "Zr95": [2.25, 1.83, 9.44], "Zr96": [9.21, 9.27, 9.5], "Zr97": [0.13, 6.18, 1.83], "Zr98": [3.42, 6.66, 7.9], "Zr99": [1.64, 3.61, 3.38], "Zr100": [9.36, 5.58, 7.84], "Zr101": [8.28, 0.62, 8.04], "Zr102": [1.72, 9.8, 9.26], "Zr103": [4.66, 0.03, 7.9], "Zr104": [5.54, 4.06, 3.07], "Zr105": [2.9, 1.21, 1.49], "Zr106": [0.54, 8.17, 6.65], "Zr107": [6.13, 11.68, 4.51]}}, "gap_in_hse06_ev": 5.61, "gap_in_r2scan_ev": 4.39, "levels": [{"charges": "+2/+1", "above_valence_edge_in_hse06_ev": 4.98, "below_conduction_edge_in_hse06_ev": 0.63, "above_valence_edge_in_r2scan_ev": 4.06, "notes_on_hse06": ["Here a carrier lies mainly on the film's atoms beyond the defect's first neighbours at charge +1, in a trap that the film has anyway or that the defect made, or the defect has moved."]}, {"charges": "+1/0", "above_valence_edge_in_hse06_ev": 4.34, "below_conduction_edge_in_hse06_ev": 1.27, "above_valence_edge_in_r2scan_ev": 3.62, "notes_on_hse06": ["Here a carrier lies mainly on the film's atoms beyond the defect's first neighbours at charge +1, in a trap that the film has anyway or that the defect made, or the defect has moved."]}, {"charges": "0/−1", "above_valence_edge_in_hse06_ev": 5.0, "below_conduction_edge_in_hse06_ev": 0.61, "above_valence_edge_in_r2scan_ev": 4.6, "notes_on_hse06": ["Here a carrier lies mainly on the film's atoms beyond the defect's first neighbours at charge −1, in a trap that the film has anyway or that the defect made, or the defect has moved."]}, {"charges": "−1/−2", "above_valence_edge_in_hse06_ev": 5.58, "below_conduction_edge_in_hse06_ev": 0.03, "above_valence_edge_in_r2scan_ev": 4.17, "notes_on_hse06": ["Here a carrier lies mainly on the film's atoms beyond the defect's first neighbours at charge −1 and −2, in a trap that the film has anyway or that the defect made, or the defect has moved."]}, {"charges": "+2/0", "above_valence_edge_in_hse06_ev": 4.66, "below_conduction_edge_in_hse06_ev": 0.95, "above_valence_edge_in_r2scan_ev": 3.84}], "vertical_levels": [{"from_charge": "0", "to_charge": "+1", "above_valence_edge_in_hse06_ev": 1.58, "below_conduction_edge_in_hse06_ev": 4.02}], "neutral_formation_energy_as_first_relaxed_in_hse06_ev": 5.04, "neutral_formation_energy_as_first_relaxed_in_r2scan_ev": 5.51, "states_in_hse06": [{"charge": "+2", "unpaired_electrons": 0, "lowest_of_the_charges_tried_at_fermi_levels": "below 4.66 eV", "formation_energy_in_hse06_ev": -4.28, "formation_energy_in_r2scan_ev": -2.17, "correction_included_in_hse06_ev": 0.13, "O_atoms_that_moved_over_1.2_angstrom_and_may_have_moved_the_defect": 1, "unpaired_electrons_tried_in_either_method": [0], "starts": {"HSE06": 1, "r²SCAN": 10}, "largest_force_ev_per_angstrom": 0.033, "relaxed_positions_of_atoms_that_moved_over_0.15_angstrom": {"O1": [0.42, 3.49, 5.27], "O2": [7.67, 4.9, 6.64], "O3": [4.36, 6.63, 5.93], "O4": [7.59, 0.71, 5.94], "O5": [2.63, 11.43, 8.63], "O6": [3.78, 6.78, 0.62], "O7": [9.02, 7.36, 9.13], "O8": [4.8, 9.77, 8.96], "O9": [8.17, 8.13, 2.61], "O10": [6.47, 6.39, 0.88], "O11": [8.25, 2.92, 8.98], "O12": [1.64, 3.84, 9.74], "O13": [9.7, 1.57, 6.38], "O14": [1.27, 6.22, 8.27], "O15": [4.15, 0.44, 6.25], "O16": [6.57, 8.15, 7.75], "O17": [3.5, 4.27, 4.46], "O18": [5.93, 10.35, 6.49], "O19": [2.4, 8.44, 7.55], "O20": [9.87, 3.2, -0.19], "O21": [10.86, 4.11, 2.09], "O22": [10.23, 4.94, 9.57], "O25": [10.17, 3.78, 7.61], "O26": [0.03, 9.17, 8.12], "O27": [10.59, 7.2, 3.13], "O28": [1.48, 1.21, 11.0], "O29": [10.54, 1.76, 9.16], "O30": [4.94, 1.91, 4.04], "O31": [4.62, 7.1, 9.08], "O32": [9.46, 5.72, 0.78], "O35": [6.33, 3.04, 10.84], "O36": [8.11, 5.63, 4.1], "O37": [10.56, 8.79, 5.07], "O38": [7.71, 8.63, 5.46], "O39": [5.36, 3.72, 1.86], "O40": [5.1, 6.45, 2.88], "O41": [9.78, 6.63, 6.35], "O42": [3.96, 2.13, 8.57], "O44": [7.62, 5.23, 9.7], "O45": [1.39, 6.36, -0.3], "O46": [8.82, -0.1, 9.86], "O47": [3.39, 4.61, 7.75], "O48": [2.52, 8.58, 10.48], "O49": [1.98, 5.6, 2.96], "O50": [8.3, 10.11, 7.62], "O51": [8.13, 3.8, 1.84], "O53": [0.6, 0.42, 1.81], "O54": [7.64, 10.54, 1.59], "O55": [4.09, 1.96, 0.37], "O56": [8.43, 3.05, 4.8], "O57": [6.13, 4.27, 4.44], "O59": [1.37, 2.13, 7.28], "O60": [3.39, 10.69, 1.74], "O61": [10.07, 9.94, 2.51], "O62": [6.36, 1.25, 1.31], "O63": [7.58, 12.44, 3.43], "O64": [6.65, 8.26, 10.31], "O65": [5.8, 4.01, 8.5], "O66": [5.26, 10.37, 3.6], "O67": [2.31, 2.2, 2.88], "O68": [1.83, 7.34, 5.11], "O69": [9.15, 8.8, 0.24], "O70": [4.99, 3.05, 6.32], "O71": [0.2, 10.32, 10.31], "Si74": [9.89, 3.25, 9.33], "Si75": [2.43, 7.58, 0.25], "Si76": [6.92, 3.75, 9.56], "Si78": [0.03, 2.71, 6.63], "Si79": [5.61, 8.39, 9.07], "Si82": [4.48, 3.45, 7.79], "Si83": [9.52, 4.08, 1.14], "Si84": [7.67, 0.64, 1.99], "Si85": [1.01, 5.28, 9.56], "Si86": [8.68, 1.41, 4.87], "Si87": [4.78, 3.3, 4.76], "Si88": [7.66, 4.41, 5.13], "Si89": [5.53, 2.51, 0.77], "Zr90": [10.32, 0.7, 11.11], "Zr93": [3.52, 6.51, 4.22], "Zr94": [7.97, 6.9, 10.85], "Zr95": [2.01, 1.92, 9.13], "Zr96": [9.39, 9.48, 9.39], "Zr97": [0.46, 6.18, 1.78], "Zr98": [3.44, 6.59, 7.65], "Zr99": [1.56, 3.72, 3.69], "Zr100": [8.99, 5.68, 7.87], "Zr102": [1.82, 9.71, 9.05], "Zr104": [6.67, 4.98, 2.46], "Zr105": [2.67, 0.97, 1.42], "Zr106": [0.58, 7.84, 6.69], "Zr107": [5.68, 11.78, 4.85]}}, {"charge": "+1", "unpaired_electrons": 1, "carriers": "some trapped elsewhere in the film", "formation_energy_in_hse06_ev": 0.7, "formation_energy_in_r2scan_ev": 1.89, "correction_included_in_hse06_ev": 0.19, "O_atoms_that_moved_over_1.2_angstrom_and_may_have_moved_the_defect": 1, "atoms_with_most_spin": [{"atom": "Zr93", "spin": 0.3, "from_where_the_vacancy_was_made_angstrom": 4.7, "bonds": "O at 1.96, O at 2.10, O at 2.12, O at 2.17, O at 2.18, O at 2.36 Å"}, {"atom": "Zr92", "spin": 0.3, "from_where_the_vacancy_was_made_angstrom": 5.0, "bonds": "O at 2.01, O at 2.13, O at 2.14, O at 2.18, O at 2.26, O at 2.29, O at 2.68 Å"}], "unpaired_electrons_tried_in_either_method": [1], "starts": {"HSE06": 3, "r²SCAN": 23}, "largest_force_ev_per_angstrom": 0.017, "relaxed_positions_of_atoms_that_moved_over_0.15_angstrom": {"O1": [0.42, 3.48, 5.29], "O2": [7.67, 4.84, 6.66], "O3": [4.45, 6.68, 5.82], "O4": [7.62, 0.69, 5.95], "O5": [2.65, 11.45, 8.68], "O6": [3.82, 6.78, 0.55], "O7": [9.0, 7.35, 9.14], "O8": [4.82, 9.76, 8.95], "O9": [8.19, 8.09, 2.59], "O10": [6.5, 6.36, 0.87], "O11": [8.24, 2.9, 8.99], "O12": [1.68, 3.88, 9.73], "O13": [9.71, 1.55, 6.4], "O14": [1.18, 6.22, 8.24], "O15": [4.15, 0.42, 6.26], "O16": [6.59, 8.13, 7.74], "O17": [3.49, 4.22, 4.48], "O18": [5.93, 10.34, 6.5], "O20": [9.86, 3.19, -0.17], "O21": [10.85, 4.09, 2.11], "O22": [10.23, 4.92, 9.58], "O24": [1.58, 7.92, 1.58], "O25": [10.16, 3.77, 7.63], "O26": [0.0, 9.21, 8.17], "O27": [10.62, 7.11, 3.2], "O28": [1.47, 1.23, 11.03], "O29": [10.54, 1.76, 9.18], "O30": [4.95, 1.89, 4.06], "O31": [4.51, 7.11, 8.9], "O32": [9.49, 5.73, 0.78], "O35": [6.32, 3.0, 10.84], "O36": [8.1, 5.61, 4.13], "O37": [10.54, 8.76, 5.11], "O38": [7.71, 8.66, 5.44], "O39": [5.36, 3.69, 1.87], "O40": [5.1, 6.41, 2.83], "O41": [9.71, 6.63, 6.36], "O42": [3.95, 2.16, 8.57], "O44": [7.63, 5.2, 9.71], "O45": [1.4, 6.38, -0.32], "O46": [8.81, -0.08, 9.88], "O47": [3.38, 4.64, 7.65], "O48": [2.51, 8.62, 10.53], "O49": [2.03, 5.49, 2.88], "O50": [8.29, 10.12, 7.64], "O51": [8.12, 3.82, 1.83], "O52": [3.4, 8.62, 3.47], "O53": [0.6, 0.39, 1.83], "O54": [7.63, 10.52, 1.61], "O55": [4.08, 1.93, 0.37], "O57": [6.15, 4.23, 4.45], "O59": [1.37, 2.12, 7.3], "O60": [3.46, 10.7, 1.74], "O61": [10.05, 9.91, 2.52], "O62": [6.36, 1.23, 1.33], "O63": [7.6, 12.43, 3.44], "O64": [6.54, 8.12, 10.29], "O65": [5.76, 4.04, 8.53], "O66": [5.36, 10.4, 3.58], "O67": [2.32, 2.15, 2.91], "O68": [1.86, 7.16, 5.37], "O69": [9.1, 8.81, 0.23], "O70": [5.03, 3.02, 6.34], "O71": [0.17, 10.33, 10.37], "Si74": [9.87, 3.24, 9.35], "Si75": [2.45, 7.57, 0.25], "Si76": [6.91, 3.73, 9.56], "Si78": [0.04, 2.7, 6.65], "Si79": [5.56, 8.33, 9.01], "Si82": [4.47, 3.48, 7.78], "Si83": [9.52, 4.09, 1.15], "Si84": [7.67, 0.63, 2.01], "Si85": [1.01, 5.3, 9.55], "Si86": [8.71, 1.38, 4.88], "Si87": [4.79, 3.28, 4.78], "Si88": [7.68, 4.38, 5.14], "Si89": [5.53, 2.49, 0.78], "Zr90": [10.32, 0.7, 11.14], "Zr92": [1.24, 8.6, 3.75], "Zr94": [7.96, 6.88, 10.86], "Zr95": [2.01, 1.94, 9.16], "Zr96": [9.37, 9.49, 9.42], "Zr97": [0.49, 6.16, 1.8], "Zr98": [3.37, 6.62, 7.41], "Zr99": [1.59, 3.69, 3.71], "Zr100": [8.98, 5.66, 7.89], "Zr102": [1.81, 9.73, 9.09], "Zr103": [4.66, 0.01, 8.05], "Zr104": [6.65, 4.96, 2.49], "Zr105": [2.67, 0.94, 1.44], "Zr106": [0.52, 7.84, 6.76], "Zr107": [5.7, 11.78, 4.87]}}, {"charge": "0", "unpaired_electrons": 0, "carriers": "on or beside the defect", "lowest_of_the_charges_tried_at_fermi_levels": "above 4.66 eV and below 5.00 eV", "formation_energy_in_hse06_ev": 5.04, "formation_energy_in_r2scan_ev": 5.51, "shortest_new_or_shortened_unbridged_contacts_between_the_films_cations": ["Si87–Zr99 at 2.72 Å"], "unpaired_electrons_tried_in_either_method": [0, 2], "starts": {"HSE06": 2, "r²SCAN": 30}, "largest_force_ev_per_angstrom": 0.042, "relaxed_positions_of_atoms_that_moved_over_0.15_angstrom": {"O9": [8.03, 8.25, 2.69], "O12": [1.97, 3.64, 10.09], "O15": [4.26, 0.82, 5.9], "O16": [6.22, 8.18, 7.42], "O17": [3.69, 4.47, 3.94], "O28": [1.6, 0.26, 10.74], "O30": [5.13, 2.19, 4.09], "O34": [1.19, 10.75, 3.71], "O39": [4.98, 3.34, 1.4], "O46": [8.89, -0.15, 9.68], "O47": [3.91, 4.76, 8.47], "O49": [1.69, 5.61, 3.21], "O51": [7.53, 4.06, 2.31], "O53": [0.6, 0.52, 1.81], "O54": [7.46, 10.4, 1.24], "O55": [3.94, 1.65, -0.21], "O58": [8.95, 0.92, 1.13], "O60": [3.44, 10.65, 1.74], "O61": [9.91, 10.09, 2.32], "O62": [6.31, 1.14, 0.67], "O63": [7.23, 12.35, 2.99], "O64": [7.07, 8.47, 9.84], "O66": [5.27, 10.37, 3.55], "O67": [2.27, 2.49, 2.12], "O69": [9.02, 8.57, 0.27], "O70": [4.03, 3.38, 6.25], "O71": [-0.07, 9.89, 10.52], "Si80": [8.57, 9.32, 1.66], "Si81": [-0.08, 11.38, 2.97], "Si82": [4.53, 3.49, 7.75], "Si84": [7.47, 0.51, 1.61], "Si87": [3.76, 2.24, 5.1], "Si89": [5.37, 2.37, 0.22], "Zr90": [10.32, 0.27, 11.14], "Zr96": [9.14, 9.23, 9.35], "Zr97": [0.24, 6.08, 1.92], "Zr99": [1.86, 3.54, 3.66], "Zr105": [2.67, 0.82, 1.25], "Zr107": [6.0, 11.87, 4.5]}}, {"charge": "−1", "unpaired_electrons": 1, "carriers": "some trapped elsewhere in the film", "lowest_of_the_charges_tried_at_fermi_levels": "above 5.00 eV and below 5.58 eV", "formation_energy_in_hse06_ev": 10.03, "formation_energy_in_r2scan_ev": 10.11, "correction_included_in_hse06_ev": 0.16, "shortest_new_or_shortened_unbridged_contacts_between_the_films_cations": ["Si87–Zr99 at 2.73 Å"], "atoms_with_most_spin": [{"atom": "Zr96", "spin": 0.43, "from_where_the_vacancy_was_made_angstrom": 8.0, "bonds": "O at 2.09, O at 2.15, O at 2.16, O at 2.23, O at 2.28, O at 2.29, O at 2.37 Å"}, {"atom": "Zr90", "spin": 0.23, "from_where_the_vacancy_was_made_angstrom": 5.3, "bonds": "O at 1.99, O at 2.04, O at 2.05, O at 2.13, O at 2.14, O at 2.24 Å"}], "other_minima": [{"uncorrected_energy_over_this_in_hse06_ev": 0.63, "unpaired_electrons": 1, "carriers": "on or beside the defect"}], "unpaired_electrons_tried_in_either_method": [1], "starts": {"HSE06": 2, "r²SCAN": 22}, "largest_force_ev_per_angstrom": 0.022, "relaxed_positions_of_atoms_that_moved_over_0.15_angstrom": {"O9": [8.03, 8.28, 2.75], "O12": [2.01, 3.63, 10.08], "O14": [1.45, 5.95, 8.64], "O15": [4.25, 0.82, 5.9], "O16": [6.19, 8.18, 7.44], "O17": [3.68, 4.46, 3.94], "O18": [5.84, 10.51, 6.23], "O26": [-0.01, 9.52, 8.08], "O28": [1.63, 0.2, 10.74], "O30": [5.14, 2.19, 4.1], "O34": [1.18, 10.74, 3.73], "O35": [6.08, 3.03, 10.35], "O36": [8.7, 5.72, 4.34], "O39": [5.0, 3.32, 1.4], "O46": [9.12, -0.06, 9.47], "O47": [3.95, 4.76, 8.47], "O50": [8.07, 10.03, 7.53], "O51": [7.53, 4.05, 2.32], "O53": [0.61, 0.54, 1.83], "O54": [7.44, 10.37, 1.25], "O55": [3.92, 1.65, -0.21], "O58": [8.91, 0.91, 1.09], "O60": [3.42, 10.64, 1.74], "O61": [9.91, 10.1, 2.29], "O62": [6.28, 1.09, 0.66], "O63": [7.2, 12.34, 2.96], "O66": [5.26, 10.35, 3.54], "O67": [2.3, 2.49, 2.12], "O69": [9.04, 8.5, 0.33], "O70": [4.05, 3.38, 6.26], "O71": [0.05, 9.78, 10.53], "Si73": [6.91, 9.34, 6.59], "Si80": [8.57, 9.31, 1.67], "Si81": [-0.08, 11.39, 2.97], "Si82": [4.54, 3.47, 7.76], "Si84": [7.45, 0.48, 1.59], "Si87": [3.77, 2.25, 5.11], "Si89": [5.36, 2.34, 0.21], "Zr90": [10.29, 0.14, 11.14], "Zr97": [0.22, 6.08, 1.91], "Zr99": [1.85, 3.54, 3.65], "Zr101": [8.22, 0.6, 7.87], "Zr105": [2.65, 0.8, 1.25], "Zr107": [5.98, 11.87, 4.49]}}, {"charge": "−2", "unpaired_electrons": 0, "carriers": "some trapped elsewhere in the film", "lowest_of_the_charges_tried_at_fermi_levels": "above 5.58 eV", "formation_energy_in_hse06_ev": 15.61, "formation_energy_in_r2scan_ev": 14.28, "correction_included_in_hse06_ev": 0.6, "shortest_new_or_shortened_unbridged_contacts_between_the_films_cations": ["Si87–Zr99 at 2.73 Å"], "trapped_pairs": [{"what": "a pair of electrons", "mainly_on": [{"atom": "Zr96", "share": 0.34, "from_where_the_vacancy_was_made_angstrom": 7.9, "bonds": "O at 2.10, O at 2.15, O at 2.24, O at 2.28, O at 2.31, O at 2.33, O at 2.41 Å"}, {"atom": "Zr90", "share": 0.27, "from_where_the_vacancy_was_made_angstrom": 5.3, "bonds": "O at 2.01, O at 2.04, O at 2.08, O at 2.19, O at 2.23, O at 2.30 Å"}]}], "other_minima": [{"uncorrected_energy_over_this_in_hse06_ev": 0.41, "unpaired_electrons": 0}, {"uncorrected_energy_over_this_in_hse06_ev": 0.83, "unpaired_electrons": 0, "carriers": "on or beside the defect"}], "unpaired_electrons_tried_in_either_method": [0], "starts": {"HSE06": 4, "r²SCAN": 20}, "largest_force_ev_per_angstrom": 0.021, "relaxed_positions_of_atoms_that_moved_over_0.15_angstrom": {"O1": [0.68, 3.01, 5.16], "O3": [3.87, 6.46, 6.11], "O4": [7.79, 0.72, 5.7], "O7": [9.3, 7.13, 9.26], "O12": [2.03, 3.63, 10.08], "O14": [1.47, 5.93, 8.65], "O15": [4.26, 0.84, 5.91], "O16": [6.18, 8.19, 7.45], "O17": [3.68, 4.47, 3.94], "O18": [5.83, 10.51, 6.23], "O26": [0.03, 9.55, 8.05], "O28": [1.64, 0.15, 10.75], "O29": [10.8, 1.92, 10.11], "O30": [5.13, 2.21, 4.11], "O34": [1.17, 10.73, 3.76], "O35": [6.09, 3.02, 10.37], "O36": [8.71, 5.72, 4.34], "O38": [7.49, 8.67, 5.3], "O39": [5.0, 3.34, 1.4], "O45": [1.31, 6.08, -0.02], "O46": [9.25, -0.01, 9.38], "O47": [3.98, 4.76, 8.49], "O48": [2.43, 8.26, 10.4], "O49": [1.67, 5.6, 3.21], "O50": [8.07, 10.03, 7.5], "O51": [7.54, 4.04, 2.32], "O53": [0.62, 0.55, 1.86], "O54": [7.4, 10.37, 1.3], "O55": [3.9, 1.66, -0.2], "O57": [6.41, 4.56, 4.85], "O58": [8.89, 0.92, 1.11], "O60": [3.41, 10.63, 1.74], "O61": [9.92, 10.11, 2.28], "O62": [6.24, 1.08, 0.68], "O63": [7.18, 12.35, 2.97], "O66": [5.24, 10.36, 3.54], "O67": [2.32, 2.49, 2.12], "O69": [9.04, 8.48, 0.37], "O70": [4.06, 3.39, 6.27], "O71": [0.14, 9.69, 10.53], "Si73": [6.9, 9.33, 6.59], "Si80": [8.57, 9.32, 1.67], "Si81": [-0.08, 11.39, 2.98], "Si82": [4.54, 3.46, 7.79], "Si84": [7.44, 0.48, 1.6], "Si85": [1.18, 4.92, 9.86], "Si87": [3.77, 2.26, 5.12], "Si89": [5.34, 2.34, 0.22], "Zr90": [10.25, 0.04, 11.16], "Zr97": [0.21, 6.08, 1.91], "Zr99": [1.85, 3.54, 3.65], "Zr101": [8.23, 0.58, 7.86], "Zr105": [2.62, 0.79, 1.25], "Zr107": [5.97, 11.87, 4.49]}}]}